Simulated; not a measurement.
{"formula": "LiBa2Si3", "space_group": "Fddd", "property": "Seebeck coefficient against doping and temperature", "of": {"carriers": "electrons"}, "method": {"name": "Boltzmann equation at a constant relaxation time, on r²SCAN's bands with spin–orbit coupling", "program": "The DFT code and BoltzTraP2 26.3.1", "known_error": "In our tests on 18 doped crystals with gaps under 1 eV in r²SCAN, it missed 76 measured coefficients by 24 μV/K in the median, and nine in ten by under 100. Our checks add no k-points between the lines that a note describes, so a value can occasionally be off by several times what they show, above all where many bands cross near an edge, as in a supercell."}, "notes": ["The undoped values hang on the gap, and the coefficient above all on the assumption that electrons and holes have the same relaxation time.", "Each mass is that of one parabolic band with as many electrons and the same conductivity or Seebeck coefficient. Those are of the electrons alone, and count the undoped crystal's own among them.", "The values without an axis are for grains of all orientations side by side.", "While one sign of carrier conducts, the coefficient depends on how the relaxation time changes with energy, and not on its length. The second set of values has scattering in proportion to the density of states, which in doped crystals missed measurements by more, nearly always falling short, and sometimes had the wrong sign.", "The highest power factor is sought among the dopings of 10¹⁷ to 10²¹ per cm³ that give the coefficient the carriers' own sign, and leave the Fermi level within 0.5 eV of the gap.", "Doping only moves the Fermi level in the static crystal's bands, which is crude at 10²¹ per cm³. Phonon drag and polarons are left out, and whether the crystal can be so doped or so heated isn't calculated."], "caution": "Some of these results are doubtful; see the notes after them.", "values": {"net_doping_per_cm3": [1e+18, 1e+19, 1e+20, 1e+21], "seebeck_coefficient_microvolt_per_K": {"300 K": [-398, -375, -195, -55], "600 K": [-117, -154, -245, -108], "900 K": [-73, -80, -140, -145]}, "seebeck_coefficient_with_scattering_by_density_of_states_microvolt_per_K": {"300 K": [-367, -293, -116, -4], "600 K": [-97, -124, -176, -49], "900 K": [-39, -45, -90, -96]}, "seebeck_coefficient_by_axis_microvolt_per_K": {"a": {"300 K": [-450, -361, -179, -54], "600 K": [-208, -230, -252, -110], "900 K": [-157, -162, -197, -149]}, "b": {"300 K": [-405, -380, -201, -58], "600 K": [-135, -170, -251, -107], "900 K": [-82, -89, -147, -143]}, "c": {"300 K": [null, -408, -227, -50], "600 K": [null, null, -210, -110], "900 K": [null, null, null, -139]}}, "conductivity_over_relaxation_time_1e18_per_ohm_m_s": {"300 K": [0.07, 0.39, 3.5, 20], "600 K": [1.1, 1.2, 2.6, 16], "900 K": [3.4, 3.4, 3.9, 13]}, "conductivity_over_relaxation_time_by_axis_1e18_per_ohm_m_s": {"a": {"300 K": [0.089, 0.52, 4.5, 22], "600 K": [1.1, 1.2, 3.0, 18], "900 K": [3.2, 3.3, 4.0, 15]}, "b": {"300 K": [0.093, 0.52, 4.8, 30], "600 K": [1.5, 1.6, 3.6, 23], "900 K": [4.6, 4.6, 5.3, 19]}, "c": {"300 K": [0.029, 0.13, 1.3, 9.0], "600 K": [0.71, 0.7, 1.2, 7.2], "900 K": [2.3, 2.3, 2.3, 6.1]}}, "undoped_seebeck_coefficient_microvolt_per_K": {"300 K": -269, "600 K": -113, "900 K": -72}, "undoped_seebeck_coefficient_with_scattering_by_density_of_states_microvolt_per_K": {"300 K": -295, "600 K": -94, "900 K": -38}, "undoped_seebeck_coefficient_by_axis_microvolt_per_K": {"a": {"300 K": -392, "600 K": -205, "900 K": -156}, "b": {"300 K": -278, "600 K": -131, "900 K": -81}, "c": {"300 K": null, "600 K": null, "900 K": null}}, "undoped_conductivity_over_relaxation_time_1e18_per_ohm_m_s": {"300 K": 0.051, "600 K": 1.1, "900 K": 3.4}, "undoped_conductivity_over_relaxation_time_by_axis_1e18_per_ohm_m_s": {"a": {"300 K": 0.06, "600 K": 1.1, "900 K": 3.2}, "b": {"300 K": 0.068, "600 K": 1.5, "900 K": 4.6}, "c": {"300 K": 0.026, "600 K": 0.71, "900 K": 2.3}}, "undoped_carriers_of_each_sign_per_cm3": {"300 K": 9.8e+17, "600 K": 3e+19, "900 K": 1.2e+20}, "fermi_level_above_the_conduction_band_bottom_eV": {"300 K": [-0.09, -0.04, 0.02, 0.13], "600 K": [-0.11, -0.1, -0.04, 0.11], "900 K": [-0.12, -0.11, -0.09, 0.07]}, "conductivity_mass_in_electron_masses": {"300 K": [0.72, 0.73, 0.79, 1.4], "600 K": [1.2, 1.2, 1.2, 1.8], "900 K": [1.7, 1.7, 1.7, 2.1]}, "seebeck_mass_in_electron_masses": {"300 K": [1.9, 1.9, 2.0, 1.9], "600 K": [2.0, 2.0, 2.0, 2.0], "900 K": [2.1, 2.1, 2.1, 2.1]}, "highest_power_factor_over_relaxation_time_1e10_W_per_m_K2_s": {"300 K": 14, "600 K": 23, "900 K": 28}, "doping_at_that_power_factor_per_cm3": {"300 K": 2e+20, "600 K": 4e+20, "900 K": 9e+20}, "seebeck_coefficient_at_that_power_factor_microvolt_per_K": {"300 K": -157, "600 K": -170, "900 K": -149}, "gap_of_these_bands_eV": 0.22}, "structure": {"origin_choice": 2, "cell": {"a": 8.743, "b": 15.2, "c": 19.535}, "sites": [["Li", "16f", 0.125, 0.2926, 0.125], ["Ba", "16g", 0.125, 0.125, 0.0007], ["Ba", "16g", 0.125, 0.125, 0.4997], ["Si", "16f", 0.125, 0.4677, 0.125], ["Si", "32h", 0.1112, 0.2966, 0.8788]], "relaxed_in": "r²SCAN", "starting_structure": "a calculated one from the Materials Project"}, "ground_state": {"method": "r²SCAN", "program": "dft", "energy_above_hull_meV_per_atom": 0, "magnetic_order": "none"}, "notes_on_the_results": {"notes": ["The undoped crystal's own electrons and holes change the coefficient by 10 μV/K or more up to 10¹⁸ per cm³ at 300 K, up to 10²⁰ at 600 K and up to 10²⁰ at 900 K, and the second set's often at heavier doping and lower temperature too. Those values hang on the gap, and on giving electrons and holes the same relaxation time. r²SCAN usually makes a gap too narrow. HSE06 gives these bands a gap of 0.34 eV.", "The bands have a gap of 0.22 eV, against a gap of 0.22 eV without spin–orbit coupling.", "Within 0.3 eV of their bottom, the conduction bands have minima at a point near k = (0, 0, 0.63) (2 valleys), at the zone-boundary point k = (0, 0, 1) (one valley, 0.02 eV higher), at a point near k = (0.23, 0.07, 0) (2 valleys, 0.05 eV higher), at Γ (one valley, 0.06 eV higher) and further off at other points. Here k is in the reciprocal axes of the conventional cell. Valleys with a barrier of under 15 meV between them count as one. Where two bands cross, the interpolation can make the crossing look like a valley.", "The sums count the calculated bands' states within 1.2 eV of the band edges, with BoltzTraP2's limit on the Fermi function's argument (fd._FD_XMAX) set to 60. For the second set, our script finds the mean squared velocity at each energy in bins of 0.005 meV, on up to eight randomly shifted k-meshes.", "BoltzTraP2 interpolated the bands from 337 k-points that symmetry leaves distinct, and misses further points near the edges by about 5 meV. The crystal's lattice planes lie up to 9.8 Å apart, so each k-point near a band edge was put on a line of 12 across the zone, at right angles to those planes. As a check, the sums were repeated with lines of half as many, and with a Fourier series that is smoother from one line to the next, and on a coarser mesh of the interpolated bands, each time with other random shifts. That changes the given tables of Seebeck coefficients and conductivities by 3% or less, with a coefficient's size taken as at least 86 μV/K and at most 500. Any that it changes by over 5%, or doesn't give, is null, as is an axis's coefficient wherever its conductivity is. So is any mass or power factor that rests on one, or itself changes by over 10%, or whose best doping isn't settled.", "The remaining notes are on the crystal's structure and ground state.", "Learned potentials relaxed some other structures of this formula and put them higher, and DFT didn't calculate them, so one may still be lower.", "In r²SCAN, a gap as narrow as this crystal's is often half the real one, or less."]}, "run_times": {"this_property": ["r²SCAN+SOC single point with band energies, 4 runs (24 atoms, 32 k-points): from 33 s (bands at 18 k-points) to 80 s (bands at 33 k-points) on 16 vCPUs, summing to 3.7 min.", "r²SCAN+SOC single point with band energies (24 atoms, 32 k-points, bands at 222 k-points): 10 min on 16 vCPUs (Intel Xeon).", "BoltzTraP2, band interpolation and Boltzmann transport, 4 runs (24 atoms, 16 bands): from 21 s to 37 s (both of those: 337 irreducible k-points) on 4 vCPUs (AMD EPYC), summing to 1.8 min.", "BoltzTraP2, band interpolation and search for valleys (24 atoms, 16 bands, 121 irreducible k-points): 4 s on 4 vCPUs (AMD EPYC).", "Together these used 3.8 vCPU-hours."]}}